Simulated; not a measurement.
{"material": "amorphous La₂Hf₂O₇", "defect": "Pb in place of Hf", "method": "These results are calculated by density functional theory, in the hybrid HSE06 unless a key names another functional. The film is modelled by 6 periodic cells, with no surface, which were chosen from 8 for a low energy and a wide gap. First the learned potential PET-MAD-S 1.6 quenched them from the melt at about 80 K/ps, with springs to keep hot anions from pairing. r²SCAN then aged each by keeping whichever of over 100 local disturbances lowered it, and r²SCAN+rVV10 relaxed it to zero stress. Plain r²SCAN then relaxed its atoms once more. Each site is a random Hf atom of a cell. The film only relaxes about the defect, and isn't melted or annealed with it, so an impurity that was there during growth may be bonded otherwise. Our plane-wave PAW DFT code relaxed each charge at fixed volume and spin, first in r²SCAN (500 eV) from distorted starts and from the neighbouring charges' structures, and then in HSE06 (450 eV) from the best of those, at Γ. Spin–orbit coupling and zero-point motion are left out. Charged cells have Kumagai and Oba's correction, and vertical levels that of Gake et al., both in our own code, with the film's dielectric constants from perturbation theory in r²SCAN, at Γ in one to three of its cells.", "known_error": "In our tests, mostly on vacancies, H and main-group guests in oxides and nitrides, a site's thermodynamic level in HSE06 moved by 0.05 eV in VASP at the same structures (root mean square), by 0.2 in a cell four times as large, and by 0.2 with 60% more starts, which moved a mean of six sites by 0.1. Most hardly moved, and a few by 1 eV or more. Those starts moved HSE06's vertical levels by 0.4 eV, and formation energies in both HSE06 and r²SCAN by 0.2, apart from two sites in Si₃N₄. Where we compared them, HSE06's gaps of such cells lay from about 1.5 eV under measured ones (SiO₂ and AlN) to about 1 over (Nb₂O₅), so whether a level near an edge is in a real film's gap isn't settled.", "check_against_measurements": "In HSE06, eleven vertical levels in amorphous oxides were 0.9 eV from measured absorption, photoemission and detrapping energies (root mean square), which misses our bar of 0.6, though an absorption also has the attraction that these leave out. The error in a change was 1.2 eV, against 2.1 for predicting none. HSE06's thermodynamic levels in two silicate glasses failed against redox potentials in melts: under 80% of pairs were in order, and changes were worse than predicting none. A melt compensates each charge and these cells don't, and the errors follow the defect's charge, by about 1 eV for each unit.", "definitions": "A level is the Fermi level at which two relaxed charges are equal in energy, whatever barrier lies between them. A vertical level keeps the atoms of its first charge, and has no attraction between electron and hole. Each method's edges are its own highest filled and lowest empty levels of the same cell with nothing added. They can be tail states, and they and the film's own traps can lie on the miscoordinated atoms that a fast quench leaves. U is the level at which a charge gains an electron less that at which it loses one. It is given only at sites where every carrier is on or beside the defect, and the spin on the Pb changes in both steps with no bond between anions made or broken, so its mean needn't be the difference of the mean levels. A carrier counts as spread if under about half of it lies in a sphere of 15 atoms' volume. So small a cell can't hold a shallow, hydrogen-like state. A state with no unpaired electron is spin-restricted. Each method has its own state of each charge, which is the lowest that it found, except that one with a spread carrier has to be 0.7 eV lower to count, and one with a carrier trapped elsewhere 0.5 eV. Charges that weren't tried can be lower, as the film itself can trap further carriers. A bond is any contact within 0.45 Å of the covalent radii's sum that no third atom bridges at over 80°. Formation energies have the Fermi level at the method's own valence edge, and exchange atoms with fcc Pb and hcp Hf. They leave out what the glass itself gained, where undoing the defect shows a gain. If the Pb held all the change, its formal valence would be the charge plus 4. An atom's spin or share is that in its Voronoi cell.", "charges_tried": ["+1", "0", "−1", "−2"], "site": "3 of 6", "place_angstrom": [2.46, 3.64, 7.59], "bonds_of_the_Hf_that_was_there_in_r2scan": "O at 2.02, O at 2.04, O at 2.04, O at 2.07, O at 2.10, O at 2.20 Å", "the_host_cells_atoms_by_number_of_bonds_in_r2scan": {"Hf": {"5": 3, "6": 16, "7": 1}, "La": {"5": 1, "6": 3, "7": 7, "8": 8, "9": 1}, "O": {"3": 20, "4": 47, "5": 3}}, "structure_before_relaxing_made_from_the_r2scan_host": {"lattice_angstrom": [[11.878, 0.213, 0.035], [0.215, 11.761, 0.107], [0.031, 0.102, 11.601]], "positions_angstrom": {"Hf1": [8.32, 0.22, 1.72], "Hf2": [8.9, 5.42, 9.93], "Hf3": [9.6, 3.2, 1.26], "Hf4": [8.86, 8.99, 3.37], "Hf5": [3.09, 10.81, 6.84], "Hf6": [11.25, 7.83, 5.2], "Hf7": [8.63, 0.11, 5.78], "Hf8": [8.34, 3.37, 7.38], "Hf9": [8.2, 1.29, 10.08], "Hf10": [3.01, 11.13, 1.53], "Hf11": [10.87, 5.51, 7.36], "Hf12": [6.69, 7.65, 9.82], "Hf13": [4.72, 1.98, 1.8], "Hf14": [6.96, 2.97, 3.93], "Hf15": [0.87, 2.73, 1.65], "Hf16": [12.36, 8.85, 8.2], "Hf17": [5.81, 8.55, 2.03], "Hf18": [3.46, 4.99, 1.31], "Hf19": [4.3, 4.86, 4.51], "La20": [11.92, 11.23, 11.11], "La21": [5.7, 1.19, 7.35], "La22": [5.98, 11.13, 4.28], "La23": [7.05, 5.65, 1.49], "La24": [11.6, 6.52, 1.8], "La25": [3.09, 8.28, 11.35], "La26": [5.18, 4.05, 9.68], "La27": [0.02, 12.08, 7.2], "La28": [9.1, 9.24, 11.42], "La29": [11.3, 2.83, 9.51], "La30": [7.27, 6.34, 5.54], "La31": [2.79, 1.07, 9.82], "La32": [2.66, 8.25, 4.17], "La33": [1.42, 5.57, 10.1], "La34": [-1.32, 3.19, 4.52], "La35": [8.71, 8.99, 7.62], "La36": [4.11, 7.35, 7.68], "La37": [5.72, 10.82, 10.55], "La38": [2.62, 1.7, 4.64], "La39": [11.44, -0.19, 3.33], "O40": [7.03, 1.4, 5.2], "O41": [1.76, 3.27, 9.64], "O42": [10.84, 7.6, 7.4], "O43": [2.39, 10.52, -0.37], "O44": [8.33, 1.93, 0.34], "O45": [7.36, 10.03, 2.22], "O46": [9.73, 1.57, 2.54], "O47": [10.02, 0.65, 9.77], "O48": [0.94, 5.0, 7.61], "O49": [10.21, 10.87, 1.39], "O50": [0.65, 0.71, 9.46], "O51": [1.02, 7.27, 0.22], "O52": [3.57, 5.73, 11.05], "O53": [6.6, 7.38, 7.77], "O54": [8.24, 3.83, 5.38], "O55": [6.61, 1.35, 2.47], "O56": [8.28, 1.33, 7.6], "O57": [9.63, 7.95, 1.83], "O58": [4.84, 8.41, 9.79], "O59": [9.13, 5.0, 0.32], "O60": [3.68, 9.11, 6.22], "O61": [1.93, 9.9, 2.62], "O62": [4.82, 9.22, 3.61], "O63": [3.64, 5.18, 8.39], "O64": [3.09, 3.83, 5.69], "O65": [1.45, 10.37, 8.0], "O66": [6.83, 5.65, 10.36], "O67": [10.8, 9.4, 4.0], "O68": [7.43, 9.58, 9.54], "O69": [8.7, 3.3, 9.53], "O70": [5.19, 3.88, 1.0], "O71": [4.59, 9.8, 0.91], "O72": [10.36, 1.11, 5.24], "O73": [10.9, 5.29, 9.55], "O74": [10.77, 5.75, 5.37], "O75": [11.31, 2.68, 0.22], "O76": [8.23, 3.85, 2.61], "O77": [10.13, 10.65, 6.89], "O78": [1.21, 0.68, 1.27], "O79": [7.32, 10.61, 6.35], "O80": [3.87, 0.41, 2.86], "O81": [4.89, 2.86, 3.86], "O82": [4.78, 6.4, 5.62], "O83": [0.61, 7.05, 3.71], "O84": [8.97, 8.03, 5.23], "O85": [11.13, 9.45, 9.7], "O86": [3.12, 5.68, 3.22], "O87": [3.99, 2.48, 8.36], "O88": [1.44, 4.62, 0.89], "O89": [6.41, 3.6, 7.66], "O90": [7.94, 11.42, 11.49], "O91": [1.64, 11.42, 5.45], "O92": [8.78, 5.41, 7.77], "O93": [8.81, 7.41, 9.81], "O94": [6.26, 4.95, 3.9], "O95": [1.96, 7.69, 9.03], "O96": [2.93, 2.95, 2.04], "O97": [4.73, 6.87, 1.54], "O98": [4.23, 11.32, 8.5], "O99": [11.12, 4.16, 2.37], "O100": [0.59, 2.06, 3.55], "O101": [10.52, 3.43, 7.15], "O102": [0.98, 8.34, 6.09], "O103": [6.22, 1.19, 9.64], "O104": [4.39, 12.73, 11.95], "O105": [6.98, 8.09, 11.87], "O106": [1.58, 1.91, 6.97], "O107": [7.24, 7.52, 3.21], "O108": [8.74, 11.14, 3.92], "O109": [4.19, 0.26, 5.72], "Pb110": [2.46, 3.64, 7.59]}}, "gap_in_hse06_ev": 5.34, "gap_in_r2scan_ev": 4.25, "levels": [{"charges": "+1/0", "above_valence_edge_in_hse06_ev": 0.87, "below_conduction_edge_in_hse06_ev": 4.47, "above_valence_edge_in_r2scan_ev": 0.19, "notes_on_hse06": ["Here a carrier lies mainly on the film's atoms beyond the defect's first neighbours at charge +1, in a trap that the film has anyway or that the defect made."]}, {"charges": "0/−1", "above_valence_edge_in_hse06_ev": 3.23, "below_conduction_edge_in_hse06_ev": 2.11, "above_valence_edge_in_r2scan_ev": 2.42}, {"charges": "−1/−2", "above_valence_edge_in_hse06_ev": 1.16, "below_conduction_edge_in_hse06_ev": 4.18, "above_valence_edge_in_r2scan_ev": 0.43}, {"charges": "0/−2", "above_valence_edge_in_hse06_ev": 2.19, "below_conduction_edge_in_hse06_ev": 3.15, "above_valence_edge_in_r2scan_ev": 1.42}], "vertical_levels": [{"from_charge": "0", "to_charge": "−1", "above_valence_edge_in_hse06_ev": 5.02, "below_conduction_edge_in_hse06_ev": 0.32}, {"from_charge": "−1", "to_charge": "0", "above_valence_edge_in_hse06_ev": 1.58, "below_conduction_edge_in_hse06_ev": 3.77}, {"from_charge": "−1", "to_charge": "−2", "above_valence_edge_in_hse06_ev": 3.62, "below_conduction_edge_in_hse06_ev": 1.72}], "u_by_charge_in_hse06_ev": {"−1": -2.07}, "states_in_hse06": [{"charge": "+1", "unpaired_electrons": 1, "carriers": "some trapped elsewhere in the film", "lowest_of_the_charges_tried_at_fermi_levels": "below 0.87 eV", "formation_energy_in_r2scan_ev": 8.57, "correction_included_in_hse06_ev": 0.01, "bonds_of_the_added_Pb": "O at 2.06, O at 2.08, O at 2.09, O at 2.12, O at 2.19, O at 2.56 Å", "atoms_with_most_spin": [{"atom": "O91", "spin": 0.57, "from_the_added_atom_angstrom": 4.6, "bonds": "Hf at 2.17, La at 2.48, La at 2.64, La at 2.78 Å"}, {"atom": "O106", "spin": 0.41, "from_the_added_atom_angstrom": 2.6, "bonds": "Hf at 2.31, La at 2.50, La at 2.56, Pb at 2.56, La at 3.12 Å"}], "other_minima": [{"uncorrected_energy_over_this_in_hse06_ev": 0.12, "unpaired_electrons": 1}, {"uncorrected_energy_over_this_in_hse06_ev": 0.76, "unpaired_electrons": 1, "carriers": "on or beside the defect"}], "unpaired_electrons_tried_in_either_method": [1], "starts": {"HSE06": 3, "r²SCAN": 9}, "largest_force_ev_per_angstrom": 0.043, "relaxed_positions_of_atoms_that_moved_over_0.15_angstrom": {"Hf5": [3.05, 10.99, 6.97], "La27": [-0.2, 12.05, 7.4], "O60": [3.56, 9.24, 6.28], "O61": [1.91, 10.04, 2.78], "O106": [1.84, 1.31, 6.91]}}, {"charge": "0", "unpaired_electrons": 0, "lowest_of_the_charges_tried_at_fermi_levels": "above 0.87 eV and below 2.19 eV", "formation_energy_in_r2scan_ev": 8.76, "bonds_of_the_added_Pb": "O at 2.09, O at 2.10, O at 2.11, O at 2.13, O at 2.15, O at 2.27 Å", "unpaired_electrons_tried_in_either_method": [0], "starts": {"HSE06": 1, "r²SCAN": 11}, "largest_force_ev_per_angstrom": 0.016}, {"charge": "−1", "unpaired_electrons": 1, "carriers": "on or beside the defect", "formation_energy_in_r2scan_ev": 11.18, "correction_included_in_hse06_ev": 0.13, "bonds_of_the_added_Pb": "O at 2.14, O at 2.24, O at 2.25, O at 2.25, O at 2.50, O at 2.55 Å", "atoms_with_most_spin": [{"atom": "Pb110", "spin": 0.3}, {"atom": "O48", "spin": 0.15, "from_the_added_atom_angstrom": 2.2, "bonds": "Hf at 1.95, Pb at 2.24, La at 2.48 Å"}, {"atom": "O106", "spin": 0.13, "from_the_added_atom_angstrom": 2.6, "bonds": "Hf at 2.18, La at 2.45, La at 2.50, Pb at 2.55 Å"}, {"atom": "O41", "spin": 0.11, "from_the_added_atom_angstrom": 2.5, "bonds": "La at 2.35, La at 2.36, La at 2.40, Pb at 2.50 Å"}], "unpaired_electrons_tried_in_either_method": [1], "starts": {"HSE06": 1, "r²SCAN": 16}, "largest_force_ev_per_angstrom": 0.023, "relaxed_positions_of_atoms_that_moved_over_0.15_angstrom": {"Hf5": [2.98, 11.03, 6.91], "La26": [5.11, 4.19, 9.63], "La27": [-0.23, 12.07, 7.46], "La29": [11.28, 2.9, 9.69], "La32": [2.42, 8.83, 4.29], "La38": [2.64, 1.58, 4.52], "O41": [1.67, 3.3, 9.94], "O46": [9.59, 1.65, 2.69], "O48": [0.92, 5.34, 7.67], "O60": [3.6, 9.25, 6.32], "O61": [1.73, 10.1, 2.35], "O64": [2.97, 3.72, 5.5], "O65": [1.29, 10.39, 7.93], "O75": [11.23, 2.59, 0.33], "O78": [1.47, 0.88, 0.86], "O82": [4.83, 6.29, 5.73], "O91": [1.8, 11.05, 5.06], "O100": [0.6, 1.93, 3.4], "O103": [6.34, 1.08, 9.56], "O104": [4.54, 12.71, 11.9], "O106": [1.78, 1.21, 6.84]}}, {"charge": "−2", "unpaired_electrons": 0, "carriers": "on or beside the defect", "lowest_of_the_charges_tried_at_fermi_levels": "above 2.19 eV", "formation_energy_in_r2scan_ev": 11.61, "correction_included_in_hse06_ev": 0.26, "bonds_of_the_added_Pb": "O at 2.10, O at 2.21, O at 2.22, La at 3.65 Å", "unpaired_electrons_tried_in_either_method": [0, 2], "starts": {"HSE06": 1, "r²SCAN": 33}, "largest_force_ev_per_angstrom": 0.031, "relaxed_positions_of_atoms_that_moved_over_0.15_angstrom": {"Hf4": [8.71, 8.97, 3.31], "Hf5": [3.08, 10.86, 7.16], "Hf6": [11.11, 7.77, 5.18], "Hf7": [8.59, 0.22, 5.67], "Hf8": [8.48, 3.28, 7.38], "Hf10": [2.9, 10.81, 1.95], "Hf13": [4.7, 2.33, 1.8], "Hf15": [0.87, 2.58, 1.45], "Hf16": [12.31, 8.51, 8.14], "Hf17": [5.71, 8.74, 1.92], "Hf18": [3.52, 5.37, 1.4], "Hf19": [4.31, 4.76, 4.66], "La20": [11.98, 11.41, 11.39], "La22": [5.92, 11.32, 4.21], "La23": [7.17, 5.87, 1.53], "La24": [11.83, 7.63, 1.8], "La25": [2.95, 8.5, 11.35], "La26": [5.2, 3.89, 9.77], "La27": [-0.29, 11.61, 7.63], "La28": [9.31, 9.28, 11.25], "La29": [11.31, 2.85, 9.76], "La30": [7.27, 6.22, 5.84], "La31": [2.82, 1.13, 10.24], "La32": [2.55, 8.35, 4.29], "La33": [1.67, 5.46, 10.07], "La38": [2.55, 1.44, 4.5], "La39": [11.22, -0.13, 3.5], "O41": [1.4, 3.18, 11.02], "O42": [10.54, 7.58, 7.25], "O43": [2.41, 10.66, -0.22], "O45": [7.23, 10.2, 2.28], "O46": [9.34, 1.8, 2.84], "O48": [0.83, 6.09, 7.78], "O49": [10.22, 11.15, 1.52], "O50": [0.79, 0.88, 9.35], "O51": [-0.25, 8.83, 0.0], "O52": [3.79, 5.17, 11.04], "O54": [8.42, 3.68, 5.39], "O56": [8.43, 1.26, 7.53], "O57": [9.38, 7.95, 1.73], "O60": [3.53, 9.09, 6.38], "O61": [2.02, 8.94, 1.97], "O62": [4.5, 9.56, 3.35], "O63": [3.5, 5.13, 8.45], "O64": [2.94, 3.6, 5.59], "O65": [1.44, 10.09, 8.09], "O67": [10.76, 9.16, 3.68], "O70": [5.37, 4.27, 1.56], "O71": [4.61, 10.05, 0.8], "O75": [11.05, 2.15, 0.42], "O76": [8.28, 4.16, 2.67], "O77": [10.05, 10.53, 6.4], "O78": [1.33, 0.58, 1.28], "O79": [7.26, 10.75, 6.31], "O80": [3.89, 0.58, 2.61], "O82": [4.83, 6.18, 5.93], "O83": [0.67, 7.0, 3.88], "O84": [8.88, 7.96, 5.1], "O85": [10.81, 9.62, 8.94], "O86": [3.35, 5.87, 3.42], "O87": [3.88, 2.36, 8.48], "O88": [1.79, 6.26, 0.69], "O89": [6.51, 3.49, 7.61], "O91": [1.9, 10.88, 3.77], "O94": [6.32, 4.91, 4.22], "O95": [1.95, 7.73, 9.4], "O96": [2.8, 3.33, 1.92], "O97": [4.64, 7.1, 1.33], "O98": [4.24, 11.32, 8.71], "O99": [11.28, 4.1, 2.16], "O100": [0.53, 1.93, 3.46], "O101": [10.68, 3.47, 7.26], "O102": [0.72, 8.51, 6.07], "O103": [6.41, 1.06, 9.49], "O104": [4.83, 13.79, 11.59], "O105": [6.93, 8.3, 11.84], "O106": [1.55, 0.5, 6.4], "O107": [7.01, 7.68, 3.16], "Pb110": [2.24, 3.53, 7.57]}}]}